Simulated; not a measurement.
{"material": "amorphous As₂₃Si₁₅Te₆₂", "family": "selector and phase-change alloys", "design": {"base": "Te", "second": "Si", "second_percent": 15, "third": "As", "third_percent": 23, "fourth": null, "fourth_percent": 0}, "nominal_atomic_percent": {"As": 23.0, "Si": 15.0, "Te": 62.0}, "method": "One cell of this glass, which learned potentials quenched from the melt and DFT then relaxed. One cell's values scatter about the glass's. The melts were cooled under a load, which was chosen to bring six trial glasses near their measured densities. So fast a quench leaves more disorder than a real glass has, and the composition may really crystallise or unmix. VASP then calculated the cells in r²SCAN+rVV10 at one k-point, without spin. A cell counts as relaxed if no force is over 0.15 eV/Å. A learned potential proposes how the ions follow a strain or a field, and directions in which it slides are pinned. That can leave one cell's modulus a fifth too high. The moduli are Voigt's averages, an upper bound. Neighbours are counted within 0.4 Å of the sum of their covalent radii but not across four-membered rings, and their means are over the atoms. The mean bond length averages each kind of bond's median. The formation energy is from the elements' crystals and molecules, whose runs had their own cutoff and k-meshes, with no correction. The electrons' responses are plain r²SCAN's. The spectrum is of independent electrons on a finer mesh, with the empty bands raised by HSE06's shift. Tauc's line is fitted where α is 100,000 to 400,000 per cm. The index is at 1550 nm, from that spectrum alone. The index leaves out the defects' absorption, below the Tauc gap or under 0.25 eV in r²SCAN. A nearly gapless cell's index can be a fifth from the others'.", "check_against_measurements": {"summary": "Against measurements on chalcogenide films and glasses, this method's mean error, and its root-mean-square error in a change, were: density 3% low and 4% (32 cases, and 1 with no value); Young's modulus 14% low and 20% (32 cases); index 7% high and 11% (18 cases); dielectric constant κ 4% high and 24% (8 cases, and 2 with no value); Tauc gap 22% low and 29% (27 cases). Over amorphous materials of all sorts, they were 1% high and 2% for 50 bond lengths, and 1% high and 13% for 53 coordination numbers. Between like materials the Tauc gap did no better than predicting no change. There were too few cases to judge dielectric constant κ. No formation energy or thermal conductivity was compared.", "properties": {"density": {"bar": "met", "least_change_taken_as_resolved": "10%"}, "Young's modulus": {"bar": "missed, with an error in a change of 20%, against a bar of 13% and 44% for predicting no change", "least_change_taken_as_resolved": "22%"}, "refractive index": {"bar": "missed, with an error in a change of 11%, against a bar of 3.5% and 22% for predicting no change", "least_change_taken_as_resolved": "13%"}, "mean bond length": {"bar": "missed, with an error in a change of 2.7% among films, against a bar of 2% and 22% for predicting no change", "least_change_taken_as_resolved": "4%"}, "mean coordination number": {"bar": "missed, with an error in a change of 13% (15% among films), against a bar of 10% and 69% for predicting no change", "least_change_taken_as_resolved": "17%"}}, "failed": {"Tauc gap, between like materials": "an error in a change of 29%, against a bar of 9% and 24% for predicting no change"}}, "atoms_in_the_cell": {"As": 22, "Si": 15, "Te": 61}, "density_g_per_cm3": 4.926, "youngs_modulus_gpa": 18.051, "mean_coordination": 2.531, "mean_bond_length_angstrom": 2.597, "formation_energy_ev_per_atom": 0.065, "refractive_index": 3.879, "tauc_gap_ev": 0.785, "bulk_modulus_gpa": 14.891, "shear_modulus_gpa": 6.954, "hse06_gap_between_levels_at_gamma_ev": 0.395, "failures": ["It gave no response to a field. Its gap in r²SCAN is under 0.25 eV, which is too narrow for a finite field."], "structure_from_the_learned_potential": {"cubic_cell_side_angstrom": 14.834, "positions_angstrom": {"As": [[5.672, 0.556, 5.336], [7.012, 14.344, 14.753], [3.569, 11.912, 0.07], [11.737, 5.366, 1.56], [9.068, 14.102, 13.329], [2.215, 10.349, 10.015], [8.83, 9.099, 10.662], [1.273, 1.75, 1.593], [1.003, 8.311, 4.518], [7.912, 5.746, 4.28], [1.976, 4.099, 1.737], [10.172, 11.058, 11.362], [13.541, 7.962, 3.709], [9.711, 1.313, 8.186], [5.544, 0.828, 8.936], [12.371, 9.415, 5.332], [9.814, 3.06, 14.273], [10.437, 14.27, 5.75], [13.993, 9.462, 1.741], [0.134, 14.491, 11.163], [12.722, 0.135, 6.469], [9.691, 3.955, 1.757]], "Si": [[0.489, 1.61, 9.869], [1.631, 5.994, 4.659], [1.486, 2.491, 13.312], [11.14, 7.405, 0.461], [7.263, 7.565, 5.633], [2.539, 8.134, 10.925], [12.981, 11.696, 4.868], [3.964, 5.774, 4.217], [14.566, 8.018, 8.665], [8.871, 4.913, 13.091], [3.41, 14.595, 8.901], [9.965, 1.583, 4.779], [9.63, 7.071, 13.526], [11.968, 0.841, 8.646], [10.386, 8.865, 4.107]], "Te": [[11.936, 13.881, 10.403], [6.639, 11.207, 10.017], [4.223, 10.316, 2.07], [1.445, 5.14, 7.02], [5.094, 9.614, 8.441], [6.51, 13.176, 6.531], [7.596, 1.678, 3.877], [9.577, 9.312, 8.15], [9.509, 12.726, 9.391], [11.234, 13.961, 14.833], [2.812, 13.934, 11.283], [8.143, 6.909, 7.914], [14.26, 1.03, 13.282], [2.951, 8.134, 13.424], [12.325, 11.63, 13.963], [4.923, 3.407, 9.43], [4.291, 3.631, 5.579], [13.217, 2.885, 9.44], [4.739, 7.301, 9.92], [12.188, 4.339, 13.975], [9.691, 4.622, 10.71], [0.959, 11.63, 14.431], [12.858, 9.758, 9.328], [2.181, 1.227, 3.982], [7.46, 13.412, 2.345], [13.287, 12.535, 7.232], [3.235, 1.337, 14.72], [7.306, 6.902, 1.999], [6.861, 10.874, 1.385], [10.382, 3.301, 6.581], [14.681, 10.769, 11.172], [4.75, 7.875, 5.394], [1.613, 8.426, 1.958], [14.825, 4.644, 3.314], [0.515, 6.673, 10.639], [11.287, 13.023, 3.556], [7.452, 8.31, 13.591], [8.609, 2.021, 10.482], [2.11, 3.189, 10.99], [4.45, 14.543, 3.16], [8.203, 9.803, 4.932], [10.985, 7.6, 11.472], [4.414, 10.445, 12.911], [0.323, 13.348, 1.645], [6.373, 5.361, 13.105], [1.514, 0.898, 7.698], [4.847, 5.51, 1.84], [1.071, 4.82, 14.23], [0.536, 11.961, 4.014], [6.047, 2.54, 12.545], [13.428, 8.034, 14.405], [10.466, 6.34, 4.44], [10.531, 9.578, 1.684], [3.822, 12.811, 7.081], [13.697, 6.288, 7.08], [6.926, 2.08, 0.339], [6.041, 14.237, 11.06], [6.556, 3.993, 7.214], [8.365, 11.574, 13.212], [1.562, 9.414, 7.646], [11.266, 2.009, 2.662]]}}, "structure_relaxed_by_dft": {"cubic_cell_side_angstrom": 14.92, "positions_angstrom": {"As": [[5.571, 0.615, 5.142], [7.044, 14.5, 0.033], [3.618, 11.95, 0.073], [11.817, 5.339, 1.722], [9.161, 14.354, 13.567], [1.987, 10.451, 10.365], [9.01, 9.19, 11.03], [1.154, 1.754, 1.475], [0.877, 8.371, 4.651], [7.855, 5.795, 4.418], [1.972, 4.076, 1.687], [10.324, 11.309, 11.469], [13.548, 7.953, 3.753], [9.934, 1.06, 8.398], [5.846, 0.869, 8.542], [12.41, 9.432, 5.386], [9.882, 3.015, 14.492], [10.427, 14.283, 5.809], [14.031, 9.525, 1.838], [0.175, 14.741, 11.383], [12.777, 0.079, 6.38], [9.737, 3.958, 1.873]], "Si": [[0.616, 1.606, 9.87], [1.64, 6.1, 4.709], [1.418, 2.704, 13.283], [11.177, 7.327, 0.59], [7.179, 7.622, 5.749], [2.453, 8.218, 11.174], [12.975, 11.704, 4.82], [3.973, 5.953, 4.197], [14.599, 8.03, 8.813], [8.924, 4.818, 13.234], [3.712, 14.632, 8.608], [9.898, 1.514, 4.85], [9.677, 6.968, 13.737], [12.276, 0.832, 8.644], [10.403, 8.814, 4.257]], "Te": [[12.613, 14.128, 10.564], [7.166, 11.481, 9.231], [4.32, 10.417, 2.13], [1.568, 5.202, 7.071], [4.769, 9.971, 8.624], [6.612, 13.332, 6.153], [7.575, 1.785, 3.825], [9.198, 9.47, 8.379], [9.902, 12.752, 9.256], [11.476, 13.788, 14.788], [3.533, 13.871, 11.008], [7.83, 7.014, 8.141], [14.115, 1.503, 13.182], [3.008, 8.12, 13.639], [12.071, 11.211, 14.123], [5.225, 3.309, 9.365], [4.253, 3.85, 5.634], [13.541, 2.953, 9.134], [4.677, 7.598, 10.115], [12.243, 4.371, 14.192], [9.785, 4.501, 10.852], [1.043, 11.514, 14.577], [12.831, 9.771, 9.408], [2.192, 1.317, 3.824], [7.518, 13.527, 2.394], [13.285, 12.557, 7.177], [3.062, 1.322, 14.634], [7.352, 6.978, 2.059], [6.873, 11.051, 1.262], [10.316, 3.146, 6.753], [14.408, 10.842, 11.397], [4.682, 8.003, 5.485], [1.586, 8.601, 2.113], [0.085, 4.631, 3.374], [0.437, 6.717, 10.818], [11.218, 13.035, 3.579], [7.491, 8.197, 13.886], [8.875, 1.803, 10.678], [2.291, 3.151, 10.969], [4.364, 14.632, 2.999], [8.24, 9.848, 5.095], [10.976, 7.542, 11.604], [4.479, 10.432, 13.046], [0.228, 13.371, 1.528], [6.415, 5.298, 13.187], [1.612, 0.752, 7.711], [4.896, 5.59, 1.847], [1.111, 5.014, 14.266], [0.429, 12.153, 3.996], [6.135, 2.454, 12.741], [13.418, 8.089, 14.589], [10.404, 6.301, 4.697], [10.358, 9.435, 1.801], [3.969, 12.838, 6.79], [13.846, 6.342, 7.129], [6.919, 2.16, 0.481], [6.366, 14.244, 10.641], [6.661, 4.134, 7.104], [8.329, 11.959, 13.058], [1.491, 9.54, 7.928], [11.266, 1.974, 2.777]]}}, "run_times": ["melt and quench on a learned NEP in LAMMPS, and an anneal on PET-MAD-S 1.6, 6 runs (98 to 102 atoms): 1,177 to 1,520 s each on 4 vCPUs (AMD EPYC).", "r²SCAN+rVV10 relaxation in VASP, 6 runs (98 to 102 atoms): 935 to 1,745 s each on 16 vCPUs (AMD EPYC, Intel Xeon).", "r²SCAN response to a field in VASP, with no result, 3 runs: 55 to 183 s each on 16 vCPUs (AMD EPYC, Intel Xeon).", "r²SCAN+rVV10 elastic constants in VASP, 6 runs (98 to 102 atoms): 933 to 1,398 s each on 16 vCPUs (AMD EPYC, Intel Xeon).", "HSE06 levels in VASP, 4 runs (98 to 102 atoms): 146 to 270 s each on 16 vCPUs (AMD EPYC, Intel Xeon).", "r²SCAN optical spectrum in VASP, 4 runs (98 to 102 atoms): 623 to 1,239 s each on 16 vCPUs (AMD EPYC, Intel Xeon).", "r²SCAN response to a field in VASP (102 atoms): 2,519 s on 16 vCPUs (Intel Xeon).", "r²SCAN+rVV10 force constants in VASP (102 atoms): 960 s on 16 vCPUs (AMD EPYC)."]}